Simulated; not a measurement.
{"formula": "GdSnGe", "space_group": "Cmcm", "property": "Mössbauer parameters", "of": {"nucleus": "155Gd"}, "method": {"name": "r²SCAN", "program": "dft", "known_error": "In our tests its isomer shifts missed 17 measured ones by 0.02 mm/s on average, of a range of 0.7."}, "notes": ["The parameters are for atoms at rest. Velocities are for the γ ray of 86.5 keV. The coupling is eQVzz, for the ground level's tabulated quadrupole moment Q of +1270 mb (Stone, IAEA, INDC(NDS)-0833, 2021).", "The isomer shift is against a source in SmPd₃, from the density at the nucleus by a straight line that is fitted to the measured shifts of 17 sites. Thirteen of those sites are in closely related silicides, and none is in an oxide. In our tests on three metals, Vzz was 0.4 to 1.6 times the measured one.", "Spin–orbit coupling is left out, which can move the gradients at and beside Gd and Sn. In our tests it moved some heavy elements' by next to nothing, and Bi's in Bi₂Se₃ by over half.", "The gradients are those of the magnetic state, whose order, uneven filling of the orbitals or slight distortion can give a site a gradient or an asymmetry that the structure's symmetry forbids.", "Where the asymmetry is near 1, the signs and Vzz's axis say little.", "The remaining notes are on the crystal's structure and ground state.", "r²SCAN can choose the wrong magnetic order in a metal."], "structure": {"cell": {"a": 4.272, "b": 16.996, "c": 4.035}, "sites": [["Gd", "4c", 0, 0.0964, 0.25], ["Sn", "4c", 0, 0.7433, 0.25], ["Ge", "4c", 0, 0.4517, 0.25]], "relaxed_in": "r²SCAN", "starting_structure": "a calculated one from the Materials Project"}, "values": {"sites": {"Gd": {"isomer_shift_mm_per_s": 0.58, "quadrupole_coupling_mm_per_s": -1.49, "Vzz_1e21_V_per_m2": -3.39, "asymmetry": 0.84, "Vzz_axis": "along c"}}}, "ground_state": {"method": "r²SCAN", "program": "dft", "energy_above_hull_meV_per_atom": 0, "magnetic_order": "antiferromagnetic"}, "notes_on_the_results": {"notes": ["No hyperfine field is given, since in our tests at Eu and Gd its contact part was 3 to 8 times the whole measured field."]}, "run_times": {"this_property": ["r²SCAN single point with electric field gradients, 2 runs (6 atoms, spin-polarised): 1.7 min (1,200 k-points) and 2.7 min (2,720 k-points) on 16 vCPUs (Intel Xeon)."]}}